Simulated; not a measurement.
{"formula": "ScNi4Sb", "space_group": "F-43m", "property": "Bader charges", "method": {"name": "r²SCAN, with Bader's analysis of the density", "program": "our DFT code", "known_error": "In our tests on over 100 crystals, our DFT code's and VASP's mean charges of an element differed by 0.01 e in the median, and by about 0.3 e at most, in perchlorates, where our DFT code's match a calculation with all the electrons."}, "notes": ["A Bader charge is not an oxidation state: in a salt it's usually smaller, and in an alloy it also counts how the atoms share the space.", "Our own script averages the atoms' charges, and gives any maximum of the density on a bond between two like atoms of a non-metal or metalloid to those atoms.", "Electrons between the atoms, as in an electride, count as an atom's unless the density has a maximum there.", "The values leave out spin–orbit coupling."], "caution": "The crystal's structure or ground state is in some doubt; see the notes after the results.", "structure": {"cell": {"a": 6.848}, "sites": [["Sc", "4a", 0, 0, 0], ["Ni", "16e", 0.6254, 0.6254, 0.6254], ["Sb", "4c", 0.25, 0.25, 0.25]], "relaxed_in": "r²SCAN", "starting_structure": "a calculated one from the Alexandria database"}, "values": {"mean_charges_e": {"Sc": 1.57, "Ni": -0.36, "Sb": -0.12}, "mean_basin_volumes_Å3": {"Sc": 10.0, "Ni": 12.5, "Sb": 20.2}}, "ground_state": {"method": "r²SCAN", "program": "our DFT code", "energy_above_hull_meV_per_atom": 152, "magnetic_order": "antiferromagnetic", "kind_of_order_is_decided_in_this_method": false}, "notes_on_the_results": {"notes": ["The remaining notes are on the crystal's structure and ground state.", "The magnetic order is undecided, since the lowest states are too close to rank with confidence. DFT often gives a metal weak moments that the real one lacks, so this one's may not be real.", "In its magnetic order, a distortion strains the crystal by up to 0.3%, which is averaged out in the structure that is given."]}, "run_times": {"this_property": ["Our DFT code, r²SCAN single point with Bader charges (12 atoms, 500 k-points, spin-polarised): 55 s on 16 vCPUs (AMD EPYC)."]}}